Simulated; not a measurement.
{"formula": "Sn2BrCl3", "space_group": "C2/m", "property": "Bader charges", "method": {"name": "r²SCAN+rVV10, with Bader's analysis of the density", "program": "our DFT code", "known_error": "In our tests on over 100 crystals, our DFT code's and VASP's mean charges of an element differed by 0.01 e in the median, and by about 0.3 e at most, in perchlorates, where our DFT code's match a calculation with all the electrons."}, "notes": ["Sites are numbered by element in the order of the structure's list, and are given only where an element's atoms differ by 0.05 e or more.", "A Bader charge is not an oxidation state: in a salt it's usually smaller, and in an alloy it also counts how the atoms share the space.", "Our own script averages the atoms' charges, and gives any maximum of the density on a bond between two like atoms of a non-metal or metalloid to those atoms.", "The values leave out spin–orbit coupling.", "The remaining notes are on the crystal's structure and ground state.", "The gap of a halide in r²SCAN+rVV10 is typically 25 to 35% too narrow, by our tests."], "caution": "The crystal's structure or ground state is in some doubt; see the notes after the results.", "structure": {"cell": {"a": 16.905, "b": 4.154, "c": 11.73, "beta": 114.01}, "sites": [["Sn", "4i", 0.1288, 0, 0.406], ["Sn", "4i", 0.3722, 0, 0.092], ["Br", "4i", 0.094, 0, 0.7254], ["Cl", "4i", 0.219, 0, 0.0917], ["Cl", "4i", 0.2813, 0, 0.4067], ["Cl", "4i", 0.4042, 0, 0.7605]], "relaxed_in": "r²SCAN+rVV10", "starting_structure": "a calculated one from the Alexandria database"}, "values": {"mean_charges_e": {"Sn": 1.29, "Br": -0.59, "Cl": -0.66}, "charges_of_unlike_sites_e": {"Sn1": 1.31, "Sn2": 1.26}, "mean_basin_volumes_Å3": {"Sn": 25.3, "Br": 37.7, "Cl": 30.4}}, "ground_state": {"method": "r²SCAN+rVV10", "program": "our DFT code", "energy_above_hull_meV_per_atom": 56, "magnetic_order": "none"}, "notes_on_the_results": {"notes": ["The basins leave out 5% of the cell, where the density is under 0.001 electrons per bohr³.", "The remaining notes are on the crystal's structure and ground state.", "The crystal's relaxation moved far from the starting structure."]}, "run_times": {"this_property": ["Our DFT code, r²SCAN+rVV10 single point with Bader charges (12 atoms, 108 k-points): 11 s on 16 vCPUs (Intel Xeon)."]}}